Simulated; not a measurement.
{"formula": "C6H10GdN3O11P2", "space_group": "C2/c", "property": "band gap", "method": {"name": "HSE06, without phonons or spin–orbit coupling", "program": "dft", "known_error": "In our tests on crystals other than halides to which it gave 4 to 6 eV, HSE06 missed 14 measured band gaps by 0.4 eV on average, nearly always too narrow, and 28 edges of absorption by as much, either way."}, "notes": ["The least direct gap is taken within one spin.", "The nitrate ion also absorbs light near 4.1 eV, by an excitation within the ion, which a band gap leaves out (in water at 303 nm: Holliman et al., 2017, Sci. Rep. 7, 11105).", "HSE06 with spin–orbit coupling isn't set up here for magnets.", "Coordinates of k are in the reciprocal axes of the conventional cell.", "The remaining notes are on the crystal's structure and ground state.", "r²SCAN+rVV10 can choose the wrong magnetic order, or give one to a crystal that really has none."], "caution": "The crystal's structure or ground state is in some doubt; see the notes after the results.", "structure": {"cell": {"a": 13.586, "b": 10.675, "c": 9.944, "beta": 107.94}, "sites": [["Gd", "4e", 0, 0.1365, 0.25], ["C", "8f", 0.1414, 0.237, 0.9252], ["C", "8f", 0.1785, 0.2548, 0.6972], ["C", "8f", 0.182, 0.2365, 0.083], ["P", "8f", 0.1539, 0.0989, 0.6198], ["O", "4e", 0, 0.5378, 0.25], ["O", "8f", 0.0638, 0.361, 0.3471], ["O", "8f", 0.0772, 0.0336, 0.6764], ["O", "8f", 0.1176, 0.2243, 0.1477], ["O", "8f", 0.127, 0.1139, 0.4621], ["O", "8f", 0.239, 0.4729, 0.3206], ["N", "4e", 0, 0.4227, 0.25], ["N", "8f", 0.2177, 0.2501, 0.8512], ["H", "8f", 0.0866, 0.315, 0.8952], ["H", "8f", 0.0975, 0.1501, 0.8927], ["H", "8f", 0.1071, 0.3096, 0.6658], ["H", "8f", 0.1829, 0.4354, 0.3502], ["H", "8f", 0.2349, 0.3027, 0.6576]], "relaxed_in": "r²SCAN+rVV10", "starting_structure": "a measured one from the Crystallography Open Database"}, "values": {"band_gap_eV": 4.92, "gap_type": "between opposite spins", "valence_top_at": "Γ", "conduction_bottom_at": "zone-boundary point k = (1, 0, 0)", "least_direct_gap_eV": 4.94, "least_direct_gap_at": "zone-boundary point k = (1, 0, 0)", "band_gap_with_spin_orbit_eV": null}, "ground_state": {"method": "r²SCAN+rVV10", "program": "dft", "energy_above_hull_meV_per_atom": 302, "band_gap_eV": 3.74, "magnetic_order": "ferromagnetic", "kind_of_order_is_decided_in_this_method": false}, "notes_on_the_results": {"notes": ["The valence top is in the majority spin, and the conduction bottom in the other.", "The remaining notes are on the crystal's structure and ground state.", "The magnetic order is undecided, since the lowest states are too close to rank with confidence."]}, "run_times": {"this_property": ["HSE06 single point with band energies (66 atoms, 9 k-points, bands at 6 k-points, spin-polarised): 92 s on 16 vCPUs (AMD EPYC)."]}}